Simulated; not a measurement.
{"formula": "BaAu4Ge2", "space_group": "C2/m", "property": "orbital make-up of the electronic states", "method": {"name": "r²SCAN, with Löwdin's projections of the states", "program": "our DFT code", "known_error": "In our tests on 61 crystals, our DFT code and VASP agreed within 0.05 eV on a centre and 1 point on a share nine times in ten, but another choice of orbitals often changes a share by 10 to 60% of itself, and typically moves a centre by 0.1 eV, or by 0.3 for an early metal's d and 0.7 for a metal's p."}, "notes": ["Our DFT code projects the states on free atoms' orbitals, made orthogonal by Löwdin's method, and our own script averages over energy, so counts and shares are approximate.", "A shell's centre is the mean energy of the middle 80% of its filled states, over all its element's atoms, and its marks are the means around their 10% and 90% points. Its count includes its share of the bonds, so a formally empty shell has one too.", "Energies are from the Fermi level, and states are counted down to −12 eV, or −17 for Ba 5p, Ge 4s and Ge 4p. A shell may have gaps between its marks, so its centre is a mean and needn't be a level. Weight in a distant band can pull a mark far out, and the centre too.", "Densities of states are of both spins, and are converged to about 5%, except beside narrow peaks and in dips. Those at the Fermi level are averaged over about 0.1 eV, so beside a steep edge they take in its tail.", "The rest of the states lies in shells that aren't named, such as most elements' outer s, or in no orbital, as between the atoms. Most metals' empty p shells aren't projected on, so their neighbours' counts and shares take in part of that weight.", "The empty d shell of Ba is projected on for the shares, and not for the counts.", "The d shell of Ba is wide enough to take in part of the neighbours' states, so its weight at the Fermi level can be too high.", "These states are calculated without spin–orbit coupling, which would split Au 5d and Ba 5p."], "values": {"filled_shells": {"Ba 5p": {"electrons_per_atom": 6.0, "centre_eV": -13.53, "lower_mark_eV": -13.6, "upper_mark_eV": -12.5}, "Au 5d": {"electrons_per_atom": 9.7, "centre_eV": -4.44, "lower_mark_eV": -5.7, "upper_mark_eV": -3.0}, "Ge 4s": {"electrons_per_atom": 1.6, "centre_eV": -8.71, "lower_mark_eV": -10.4, "upper_mark_eV": -2.6}, "Ge 4p": {"electrons_per_atom": 3.2, "centre_eV": -3.28, "lower_mark_eV": -6.6, "upper_mark_eV": -0.7}}, "states_at_the_fermi_level_per_eV_per_atom": 0.22, "mean_states_per_eV_per_atom_in_ranges_from_the_fermi_level": {"−1.5 to 0 eV": 0.33, "−0.3 to 0 eV": 0.21, "0 to 0.3 eV": 0.25, "0 to 1.5 eV": 0.29}, "shares_at_the_fermi_level_percent": {"Ge 4p": 37, "Ba 5d": 16, "Au 5d": 14, "Ge 4s": 6, "the rest": 27}, "states_at_the_fermi_level_per_eV_per_atom_of_its_element": {"Ba 5d": 0.24, "Au 5d": 0.053, "Ge 4s": 0.047, "Ge 4p": 0.29}}, "structure": {"cell": {"a": 7.245, "b": 6.509, "c": 6.975, "beta": 105.48}, "sites": [["Ba", "2a", 0, 0, 0], ["Au", "8j", 0.1654, 0.2345, 0.662], ["Ge", "4i", 0.4616, 0, 0.7934]], "relaxed_in": "r²SCAN", "starting_structure": "a calculated one from the Alexandria database"}, "ground_state": {"method": "r²SCAN", "program": "our DFT code", "energy_above_hull_meV_per_atom": 63, "magnetic_order": "none"}, "notes_on_the_results": {"notes": ["Within 1.5 eV of the Fermi level the density of states, per eV and atom and averaged over about 0.1 eV, is highest (0.46) at the lower end of that range. Within 1.5 eV of the Fermi level it is lowest (0.21) at −0.15 eV."]}, "run_times": {"this_property": ["Our DFT code, r²SCAN single point with density of states, 2 runs (7 atoms, 384 k-points, 1,960-point k-mesh for the density of states): 27 to 31 s each on 16 vCPUs (AMD EPYC).", "Of these, the runs added for the analysis of the shells (methods run: r²SCAN) used 8.3 vCPU-minutes.", "Of these, the runs added for the analysis of the Fermi level (methods run: r²SCAN) used 7.2 vCPU-minutes.", "A calculation may also rest on runs that weren't added for it."]}}